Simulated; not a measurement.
{"formula": "Cd3BeTe4", "space_group": "I-42m", "property": "Seebeck coefficient against doping and temperature", "of": {"carriers": "holes"}, "method": {"name": "Boltzmann equation at a constant relaxation time, on HSE06's bands with spin–orbit coupling, as our own script fitted them to its levels and r²SCAN's", "program": "The DFT code and BoltzTraP2 26.3.1"}, "notes": ["BoltzTraP2 interpolated the bands from 111 k-points that symmetry leaves distinct, and misses further points near the edges by about 1 meV.", "Each mass is that of one parabolic band with as many holes and the same conductivity or Seebeck coefficient.", "The values without an axis are for grains of all orientations side by side.", "While one sign of carrier conducts, the coefficient depends on how the relaxation time changes with energy, and not on its length. The second set of values has scattering in proportion to the density of states, which in doped crystals missed measurements by more, nearly always falling short, and sometimes had the wrong sign.", "The highest power factor is sought among the dopings of 10¹⁷ to 10²¹ per cm³ that give the coefficient the carriers' own sign, and leave the Fermi level within 0.5 eV of the gap.", "Doping only moves the Fermi level in the static crystal's bands, which is crude at 10²¹ per cm³. Phonon drag and polarons are left out, and whether the crystal can be so doped or so heated isn't calculated.", "The remaining notes are on the crystal's structure and ground state.", "The gap in r²SCAN+rVV10 is typically 20 to 30% too narrow, by our tests.", "With spin–orbit coupling a gap in r²SCAN+rVV10 is usually too narrow, so it needn't be nearer the real one than the gap without."], "caution": "Some of these results are doubtful; see the notes after them.", "structure": {"cell": {"a": 6.305, "c": 12.496}, "sites": [["Cd", "2a", 0, 0, 0], ["Cd", "4d", 0, 0.5, 0.25], ["Be", "2b", 0, 0, 0.5], ["Te", "8i", 0.2248, 0.2248, 0.3857]], "relaxed_in": "r²SCAN+rVV10", "starting_structure": "a calculated one from the Alexandria database"}, "values": {"net_doping_per_cm3": [1e+18, 1e+19, 1e+20, 1e+21], "seebeck_coefficient_microvolt_per_K": {"300 K": [442, 259, 110, 30], "600 K": [560, 364, 182, 61], "900 K": [621, 424, 234, 88]}, "seebeck_coefficient_with_scattering_by_density_of_states_microvolt_per_K": {"300 K": [321, 154, 68, 6], "600 K": [466, 275, 121, 18], "900 K": [538, 342, 164, 32]}, "seebeck_coefficient_by_axis_microvolt_per_K": {"a": {"300 K": [435, 254, 110, 30], "600 K": [558, 363, 183, 61], "900 K": [620, 423, 234, 87]}, "c": {"300 K": [459, 270, 110, 29], "600 K": [563, 366, 182, 61], "900 K": [622, 424, 234, 90]}}, "conductivity_over_relaxation_time_1e18_per_ohm_m_s": {"300 K": [0.053, 0.51, 4.8, 38], "600 K": [0.048, 0.48, 4.6, 38], "900 K": [0.045, 0.45, 4.4, 36]}, "conductivity_over_relaxation_time_by_axis_1e18_per_ohm_m_s": {"a": {"300 K": [0.053, 0.51, 4.7, 38], "600 K": [0.047, 0.47, 4.5, 37], "900 K": [0.044, 0.44, 4.3, 35]}, "c": {"300 K": [0.051, 0.51, 5.1, 39], "600 K": [0.05, 0.5, 4.9, 39], "900 K": [0.047, 0.47, 4.6, 38]}}, "undoped_seebeck_coefficient_microvolt_per_K": {"900 K": -604}, "undoped_seebeck_coefficient_with_scattering_by_density_of_states_microvolt_per_K": {"900 K": -992}, "undoped_seebeck_coefficient_by_axis_microvolt_per_K": {"a": {"900 K": -628}, "c": {"900 K": -555}}, "undoped_conductivity_over_relaxation_time_1e18_per_ohm_m_s": {"900 K": 5.2e-05}, "undoped_conductivity_over_relaxation_time_by_axis_1e18_per_ohm_m_s": {"a": {"900 K": 5.3e-05}, "c": {"900 K": 4.9e-05}}, "undoped_carriers_of_each_sign_per_cm3": {"900 K": 240000000000000.0}, "fermi_level_below_the_valence_band_top_eV": {"300 K": [-0.05, 0.01, 0.11, 0.39], "600 K": [-0.19, -0.06, 0.08, 0.38], "900 K": [-0.34, -0.16, 0.04, 0.36]}, "conductivity_mass_in_electron_masses": {"300 K": [0.54, 0.56, 0.58, 0.73], "600 K": [0.59, 0.59, 0.61, 0.75], "900 K": [0.62, 0.63, 0.64, 0.78]}, "seebeck_mass_in_electron_masses": {"300 K": [0.67, 0.73, 0.87, 1.0], "600 K": [0.84, 0.85, 0.89, 1.0], "900 K": [0.89, 0.9, 0.92, 1.0]}, "highest_power_factor_over_relaxation_time_1e10_W_per_m_K2_s": {"300 K": 5.9, "600 K": 17, "900 K": 30}, "doping_at_that_power_factor_per_cm3": {"300 K": 9e+19, "600 K": 2e+20, "900 K": 4e+20}, "seebeck_coefficient_at_that_power_factor_microvolt_per_K": {"300 K": 117, "600 K": 129, "900 K": 134}, "gap_of_these_bands_eV": 1.78}, "ground_state": {"method": "r²SCAN+rVV10", "program": "dft", "energy_above_hull_meV_per_atom": 15, "magnetic_order": "none"}, "notes_on_the_results": {"notes": ["The bands are r²SCAN's, corrected by a fit to HSE06's own levels at 35 k-points. Near the edges the fit misses a point that is left out of it by about 1 meV, on average.", "The bands have a gap of 1.78 eV, against a gap of 1.45 eV in r²SCAN with spin–orbit coupling.", "Within 0.3 eV of their top, the valence bands have maxima at Γ (one valley) and at Γ (one valley, 0.05 eV lower).", "The undoped values hang on the gap, and the coefficient above all on the assumption that electrons and holes have the same relaxation time. At 900 K they hold only for a perfect crystal, since a real one's defects can outnumber so few carriers. At 900 K the coefficient can be tens of μV/K off, since the sums count no state over 18 kT from the Fermi level. At 300 and 600 K the gap is too wide for the sums to give them."], "on_the_method": {"known_error": "In our only tests with gaps over 1 eV in r²SCAN, on three oxides and TiCoSb, whose gaps reach 2.2 eV, it fell short of all 14 measured coefficients, typically by a third."}}, "run_times": {"this_property": ["r²SCAN single point, 2 runs (8 atoms): 8 s (36 k-points) and 11 s (147 k-points) on 4 vCPUs (AMD EPYC).", "r²SCAN single point with band energies, 2 runs (8 atoms, 36 k-points): 7 s (bands at 3 k-points) and 16 s (bands at 39 k-points) on 4 vCPUs (AMD EPYC).", "r²SCAN+SOC single point with band energies, 4 runs (8 atoms, 36 k-points): from 16 s (bands at 17 k-points) to 61 s (bands at 20 k-points) on 16 vCPUs (AMD EPYC), summing to 2.3 min.", "r²SCAN+SOC single point with band energies (8 atoms, 36 k-points, bands at 5 k-points): 26 s on 4 vCPUs (AMD EPYC).", "Gaussian-process model of a hybrid's correction to the bands, 3 runs: 1 s each on 4 vCPUs (AMD EPYC), summing to 3 s.", "HSE06+SOC single point with band energies, 2 runs (8 atoms, 16 k-points, light settings): 3.0 min (bands at 12 k-points) and 4.8 min (bands at 18 k-points) on 16 vCPUs (AMD EPYC).", "BoltzTraP2, band interpolation and Boltzmann transport (8 atoms, 12 bands, 111 irreducible k-points): 7 s on 4 vCPUs (AMD EPYC).", "BoltzTraP2, band interpolation and search for valleys (8 atoms, 12 bands, 111 irreducible k-points): 7 s on 4 vCPUs (AMD EPYC).", "Together these used 2.8 vCPU-hours."]}}